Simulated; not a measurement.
{"formula": "SrYGaS4", "space_group": "P2_1/m", "property": "band gap", "method": {"name": "HSE06, without phonons or spin–orbit coupling, but for the values that name the coupling", "program": "dft", "known_error": "In our tests on 150 semiconductors to which it gave 1 to 4 eV, HSE06 missed the measured gap by 0.3 eV on average, and was up to about 1 eV too narrow in ionic ones."}, "notes": ["Coordinates of k are in the reciprocal axes of the conventional cell."], "structure": {"cell": {"a": 6.512, "b": 6.663, "c": 8.017, "beta": 107.15}, "sites": [["Sr", "2e", 0.2478, 0.25, 0.0599], ["Y", "2e", 0.2223, 0.25, 0.5546], ["Ga", "2e", 0.7606, 0.25, 0.6803], ["S", "2e", 0.5489, 0.25, 0.4052], ["S", "2e", 0.5599, 0.25, 0.8629], ["S", "4f", 0.0019, 0.5051, 0.7292]], "relaxed_in": "r²SCAN", "starting_structure": "a calculated one from the Alexandria database"}, "values": {"band_gap_eV": 2.59, "gap_type": "indirect", "valence_top_at": "Γ", "conduction_bottom_at": "zone-boundary point k = (0.5, 0, 0)", "least_direct_gap_eV": 2.79, "least_direct_gap_at": "zone-boundary point k = (0.5, 0, 0)", "band_gap_with_spin_orbit_eV": 2.59}, "ground_state": {"method": "r²SCAN", "program": "dft", "energy_above_hull_meV_per_atom": 83, "band_gap_eV": 2.06, "magnetic_order": "none"}, "notes_on_the_results": {"notes": ["Spin–orbit coupling doesn't change the gap in r²SCAN on this structure, and so is taken not to change HSE06's."]}, "run_times": {"this_property": ["HSE06 single point with band energies (14 atoms, 30 k-points, bands at 3 k-points): 21 s on 16 vCPUs (AMD EPYC).", "r²SCAN+SOC single point with band energies (14 atoms, 30 k-points, with a search for the band edges over many further k-points): 14 s on 16 vCPUs (AMD EPYC).", "Together these used 9.3 vCPU-minutes.", "Of these, the runs added for a study of the band edges with spin–orbit coupling (methods run: r²SCAN+SOC) used 3.7 vCPU-minutes.", "A calculation may also rest on runs that weren't added for it."]}}